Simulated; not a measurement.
{"formula": "WOF3", "space_group": "P2_12_12_1", "property": "magnetic ordering temperature, exchange couplings and magnons", "method": {"name": "r²SCAN+U (U = 3 eV on W) fit to collinear orders' energies, with a classical Monte Carlo", "program": "The DFT code and UppASD 6.0.2", "known_error": "On oxides and fluorides with a U it was mostly too low, and came within a quarter of the measured ordering temperature for 7 of 9 in our first test but only 1 of 11 in a second, where it gave 0.1 to 2 times the measured one, and it was far too high for a ferromagnetic iodide."}, "notes": ["The couplings are from the energies of collinear orders, with the relaxed crystal held. 15 runs were made, in cells of up to 40 atoms. The k-meshes have 24 to 36 points.", "The magnons are from linear spin-wave theory without anisotropy.", "The Curie–Weiss temperature is much rougher than an ordering temperature, and can have the wrong sign where couplings compete.", "A coupling's neighbours are the number of such pairs that an atom of its first site has, on average.", "With the same couplings, quantum spins S would have mean-field and Curie–Weiss temperatures (S + 1)/S times as large as these classical ones.", "With a U the couplings and magnons may still be too strong. Classical spins order too low, which can hide that in the temperature.", "The values leave out spin–orbit coupling.", "The remaining notes are on the crystal's structure and ground state.", "The gap in r²SCAN+U may be too narrow, but a U on Mo or W can also open a gap in a crystal that is really a metal.", "The magnetic orders were compared without spin–orbit coupling, which is strong on W, and can change which is lowest.", "r²SCAN+U can choose the wrong magnetic order, or give one to a crystal that really has none.", "A U can give moments to a compound with one d electron that really has none, as it does the metal SrVO₃, and VO₂, whose ions really pair."], "structure": {"cell": {"a": 5.103, "b": 5.556, "c": 9.226}, "sites": [["W", "4a", 0.1521, 0.1273, 0.1424], ["O", "4a", 0.0152, 0.3785, 0.2418], ["F", "4a", 0.0287, 0.898, 0.7407], ["F", "4a", 0.1714, 0.6447, 0.4978], ["F", "4a", 0.2606, 0.8948, 0.0098]], "relaxed_in": "r²SCAN+U (U = 3 eV on W)", "starting_structure": "a calculated one from the Alexandria database"}, "values": {"neel_temperature_K": 61, "mean_field_temperature_K": 169, "curie_weiss_temperature_K": 142, "model_keeps_the_order": true, "magnon_bandwidth_meV": 167, "fastest_magnon_speed_km_per_s": 10, "slowest_magnon_speed_km_per_s": 2.7, "mean_spins_with_what_they_induce_μB": {"W": 1.0}, "chief_couplings": [{"pair": "W–W", "distance_Å": 3.75, "neighbours": 2, "spins": "parallel", "J_meV": 20.1}, {"pair": "W–W", "distance_Å": 3.91, "neighbours": 2, "spins": "opposed", "J_meV": -1.6}, {"pair": "W–W", "distance_Å": 4.93, "neighbours": 2, "spins": "opposed", "J_meV": -0.15}]}, "ground_state": {"method": "r²SCAN+U", "program": "dft", "energy_above_hull_meV_per_atom": 0, "magnetic_order": "antiferromagnetic"}, "notes_on_the_results": {"notes": ["They are fitted to E = −Σ J e·e over pairs of unit vectors, so a positive J favours parallel spins. There are 7 couplings, out to 5.6 Å, which take in those of longer bonds. Of the couplings, 4 are too small to tell from none, and taken as none. The fit misses the energies by 0.18 meV per spin, where those energies span 43 meV per spin.", "All of one atom's couplings add up to: W +43.6 meV. In such a sum each counts as positive where it favours this order. In the model, parallel spins lie 3.5 meV per spin above this order, with the structure held.", "In the model this order is stable against every small turn, so no spiral, canting or other order lies lower."]}, "run_times": {"this_property": ["r²SCAN+U single point, 4 runs (20 atoms, 36 k-points, spin-polarised): 22 to 29 s each on 4 vCPUs (AMD EPYC), summing to 98 s.", "r²SCAN+U single point, 11 runs (40 atoms, spin-polarised): from 13 s (24 k-points) to 34 s (3×3×3 k-mesh) on 16 vCPUs (AMD EPYC), summing to 3.7 min.", "UppASD, classical Heisenberg Monte Carlo temperature scan with the model's ground state and spin waves (4 spins and 12 couplings per cell, supercells of some thousands of spins): 28 s on 16 vCPUs (AMD EPYC).", "Together these used 73 vCPU-minutes."]}}